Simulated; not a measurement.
{"formula": "KCaBr3", "space_group": "Cmcm", "property": "electric field gradients and quadrupole couplings", "method": {"name": "r²SCAN+rVV10", "program": "dft", "known_error": "In our tests on 74 crystals, 83 quadrupole couplings of various elements lay typically 10% from the measured ones, and within 25% four times in five, though small ones can be far off."}, "notes": ["The gradients are for atoms at rest. Vzz is the tensor's principal value of largest size. A coupling is the size of eQVzz/h, for the isotope's tabulated quadrupole moment Q (Stone, IAEA, INDC(NDS)-0833, 2021). A site's number counts its element's sites in the structure's order.", "The remaining notes are on the crystal's structure and ground state.", "The gap of a halide in r²SCAN+rVV10 is typically 25 to 35% too narrow, by our tests."], "caution": "Some of these results are doubtful; see the notes after them.", "structure": {"cell": {"a": 4.228, "b": 13.884, "c": 10.694}, "sites": [["K", "4c", 0, 0.252, 0.25], ["Ca", "4a", 0, 0, 0], ["Br", "4c", 0, 0.9287, 0.25], ["Br", "8f", 0, 0.3633, 0.5564]], "relaxed_in": "r²SCAN+rVV10", "starting_structure": "a calculated one from the Materials Project"}, "values": {"sites": {"K": {"Vzz_1e21_V_per_m2": 0.31, "asymmetry": 0.56, "isotope": "39K", "quadrupole_coupling_size_MHz": 0.454, "highest_NQR_line_MHz": 0.239}, "Ca": {"Vzz_1e21_V_per_m2": 0.64, "asymmetry": 0.47, "isotope": "43Ca", "quadrupole_coupling_size_MHz": 0.631, "highest_NQR_line_MHz": 0.132}, "Br1": {"Vzz_1e21_V_per_m2": -7.63, "asymmetry": 0.97, "Vzz_axis": "along a", "isotope": "79Br", "quadrupole_coupling_size_MHz": 57.0, "highest_NQR_line_MHz": 32.6}, "Br2": {"Vzz_1e21_V_per_m2": -7.28, "asymmetry": 0.34, "Vzz_axis": "at 82° to its shortest bond (to Ca)", "isotope": "79Br", "quadrupole_coupling_size_MHz": 54.3, "highest_NQR_line_MHz": 27.7}}}, "ground_state": {"method": "r²SCAN+rVV10", "program": "dft", "energy_above_hull_meV_per_atom": 0, "magnetic_order": "none"}, "notes_on_the_results": {"notes": ["By Löwdin's projections, Br1's p orbital along the axis of Vzz holds 1.91 electrons, and the two across it 1.84 each on average; Br2's p orbital along the axis of Vzz holds 1.91 electrons, and the two across it 1.84 each on average. These counts move charge from anions to cations, so they compare only between sites with like neighbours, and to about 0.03 electron. In our tests an imbalance of under 0.2 electron followed the gradient poorly.", "Where the asymmetry is near 1, Vzz's sign and axis say little.", "The remaining notes are on the crystal's structure and ground state.", "Only estimates put some other structures of this formula higher, so one may still be lower. They rest partly on a stored DFT result in the DFT code's r²SCAN, shifted by a fit to the scale of the DFT code's r²SCAN+rVV10, and partly on a structure that a learned potential relaxed, and DFT didn't."]}, "run_times": {"this_property": ["r²SCAN+rVV10 single point with electric field gradients (10 atoms, 144 k-points): 22 s on 4 vCPUs (Intel Xeon).", "r²SCAN+rVV10 single point (10 atoms, 144 k-points): 37 s on 4 vCPUs (Intel Xeon).", "Together these used 3.9 vCPU-minutes."]}}